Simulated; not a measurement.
{"formula": "Y3Ga2Sn3", "space_group": "Cmcm", "property": "relaxed structure and formation energy", "method": {"name": "r²SCAN", "program": "dft", "known_error": "On alloys and other crystals with few anions or none in our tests, it missed measured formation enthalpies by 0.05 eV per atom and volumes by 1.5% on average. Its competing phases and elements may have used any of our builds. Put on one zero, their energies agreed within 0.13 meV per atom in nine of ten, but about one magnetic run in fifty ended in another state."}, "notes": ["A learned potential took the relaxation's first steps, and DFT finished it. No distortion of lower symmetry was looked for, except any that an order of spins or orbitals brings, so the crystal may be unstable against one.", "The values with spin–orbit coupling rest on a further run, with no atom moved. All the others leave it out.", "The hull is built from a list of measured and predicted phases of these elements, in the same method. Most of those were relaxed by a learned potential and then loosely by DFT, which in a few left the potential's cell as it was.", "In our tests the cohesive energies of 22 transition metals missed by 0.4 eV per atom on average, and a compound carries its elements' errors in proportion.", "The states at the Fermi level are averaged over about 0.1 eV.", "A label such as Y1 counts that element's sites, in the structure's order.", "The formation energy is relative to hcp Y (ferromagnetic in r²SCAN, unlike the real metal; the moments lower that metal by about 40 meV per Y atom), α-Ga and grey Sn.", "Our list of phases has no other structure of this formula, so none was compared.", "r²SCAN puts grey tin, the reference for Sn, about 0.1 eV per atom too far below white tin, the metal (against the real difference in Mehl et al., arXiv:2010.07168). So a metal's formation energy can be about 0.1 eV too high for each Sn atom, as our fit to measured intermetallics also finds, with a wide scatter. That changes its energy above the hull only where elemental Sn is a competing phase."], "structure": {"cell": {"a": 9.814, "b": 7.878, "c": 9.962}, "sites": [["Y", "4c", 0, 0.1395, 0.25], ["Y", "8e", 0.2999, 0, 0], ["Ga", "8f", 0, 0.1776, 0.541], ["Sn", "4c", 0, 0.5266, 0.25], ["Sn", "8g", 0.202, 0.7957, 0.25]], "relaxed_in": "r²SCAN", "before_relaxation": {"source": "a guess, made by putting other elements into another crystal's structure, and relaxing or resizing it with learned potentials", "space_group": "Cmcm", "cell": {"a": 9.812, "b": 7.887, "c": 9.984}, "sites": [["Y", "4c", 0, 0.1426, 0.25], ["Y", "8e", 0.3008, 0, 0], ["Ga", "8f", 0, 0.171, 0.5402], ["Sn", "4c", 0, 0.5279, 0.25], ["Sn", "8g", 0.2025, 0.7946, 0.25]]}}, "values": {"formation_energy_eV_per_atom": -0.7, "energy_above_hull_meV_per_atom": 43, "cohesive_energy_eV_per_atom": 4.18, "band_gap_eV": 0.0, "states_at_fermi_level_per_eV_per_atom": 0.29, "unenhanced_sommerfeld_coefficient_mJ_per_K2_per_mol_of_atoms": 0.69, "density_g_per_cm3": 6.57, "volume_Å3_per_atom": 24.07, "magnetic_order": "none", "formation_energy_with_spin_orbit_eV_per_atom": -0.701, "band_gap_with_spin_orbit_eV": 0.0, "states_at_fermi_level_with_spin_orbit_per_eV_per_atom": 0.29, "dimensions_of_bonding": 3, "is_polar": false, "nearest_neighbours_Å": {"Ga–Sn": 2.88, "Sn–Sn": 2.9, "Y–Ga": 2.91, "Y–Sn": 3.05}, "neighbours": {"Y1": "4 Ga (2 at 2.91 and 2 at 3.25 Å) and 5 Sn (1 at 3.05, 2 at 3.17 and 2 at 3.36 Å)", "Y2": "6 Sn (2 at 3.12, 2 at 3.18 and 2 at 3.41 Å) and 4 Ga (2 at 3.24 and 2 at 3.28 Å)", "Ga": "3 Sn (2 at 2.88 and 1 at 3.12 Å), 6 Y at 2.91 to 3.28 Å and 1 Ga at 2.92 Å", "Sn1": "4 Sn (2 at 2.90 and 2 at 3.44 Å), 5 Y (1 at 3.05 and 4 at 3.18 Å) and 2 Ga at 3.12 Å", "Sn2": "2 Ga at 2.88 Å, 2 Sn at 2.90 and 3.44 Å and 6 Y at 3.12 to 3.41 Å"}, "shortest_distances_of_other_pairs_Å": {"Y–Y": 3.93}, "lowest_mixture_of_other_formulas": [{"formula": "YGa2", "space_group": "P6/mmm", "share_of_atoms": 0.375, "formation_energy_eV_per_atom": -0.773, "structure_is_from": "the Materials Project"}, {"formula": "YSn2", "space_group": "Cmcm", "share_of_atoms": 0.375, "formation_energy_eV_per_atom": -0.639, "structure_is_from": "the Materials Project"}, {"formula": "YSn", "space_group": "Cmcm", "share_of_atoms": 0.25, "formation_energy_eV_per_atom": -0.853, "structure_is_by_analogy": true}], "energy_above_that_mixture_meV_per_atom": 43}, "notes_on_the_results": {"notes": ["The relaxed crystal is itself among the listed phases, one built by analogy with a form of Sm₃Ga₂Sn₃.", "No lower state came from starting with parallel spins.", "Its electrons could fill whole bands, but these overlap the next by at least 0.98 eV."]}, "run_times": {"relaxation_and_ground_state": ["The learned potential PET-MAD, first guess at the structure, which DFT may not use (16 atoms): 14 s on 4 vCPUs (AMD EPYC).", "r²SCAN single point, 2 runs (16 atoms): 19 s (96 k-points, light settings) and 23 s (32 k-points, spin-polarised) on 4 vCPUs (AMD EPYC).", "r²SCAN single point, 3 runs (16 atoms): from 8 s (96 k-points, spin-polarised, light settings) to 15 s (240 k-points) on 16 vCPUs (AMD EPYC), summing to 37 s.", "r²SCAN relaxation (16 atoms, 108 k-points, 6 steps): 14 s on 16 vCPUs (AMD EPYC).", "r²SCAN single point with band energies (16 atoms, 144 k-points, bands at 147 k-points): 28 s on 16 vCPUs (AMD EPYC).", "r²SCAN single point with density of states (16 atoms, 63 k-points, 504-point k-mesh for the density of states): 14 s on 16 vCPUs (AMD EPYC).", "r²SCAN+SOC single point with density of states (16 atoms, 63 k-points, 504-point k-mesh for the density of states): 61 s on 16 vCPUs (AMD EPYC).", "Together these used 45 vCPU-minutes."]}}